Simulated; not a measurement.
{"formula": "RuS2", "space_group": "Pa-3", "property": "relaxed structure and ground state", "method": {"name": "revPBE", "program": "dft", "in_general": "The crystal is relaxed with density functional theory in a plane-wave PAW code, using revPBE, a GGA functional, with spin. DFT starts from a learned potential's guess (PET-MAD or PET-OMat) where that lies near the starting structure, and from the starting structure too where the guess goes far. A few collinear magnetic orders are tried wherever a moment survives, and the relaxation keeps the starting symmetry unless such an order lowers it. All this is at 0 K, for perfectly ordered crystals, without zero-point energy, spin–orbit coupling, a Hubbard U or long-range dispersion forces."}, "values": {"volume_Å3_per_atom": 15.22, "density_g_per_cm3": 6.01, "formation_energy_eV_per_atom": -0.448, "band_gap_eV": 0.6, "least_direct_gap_eV": 0.84, "magnetic_order": "none"}, "structure": {"cell": {"a": 5.673}, "sites": [["Ru", "4a", 0, 0, 0], ["S", "8c", 0.3868, 0.3868, 0.3868]], "relaxed_in": "revPBE", "starting_structure": "a measured one from the Crystallography Open Database", "before_relaxation": {"space_group": "Pa-3", "cell": {"a": 5.611}, "sites": [["Ru", "4a", 0, 0, 0], ["S", "8c", 0.3883, 0.3883, 0.3883]]}}, "measured": ["Measured at an unlisted temperature: a = 5.611 Å (Lutz et al., Acta Crystallographica C, 1990; COD 9016356). The relaxed volume is 3.4% larger. In the measured cell, the relaxed fractional coordinates put every atom within 0.02 Å of its measured place."], "notes_on_the_results": {"notes": ["Relaxed RuS₂: space group Pa-3, 12 atoms in the primitive cell, 15.22 Å³ per atom, 6.01 g/cm³", "Neighbours: Ru has 6 S at 2.37 Å [RuS₆ octahedron, angles 86 to 94°]. S has 1 S at 2.22 Å and 3 Ru at 2.37 Å.", "Formation energy: −0.448 eV per atom, from hcp Ru (space group P6_3/mmc) and orthorhombic S₈ (space group Fddd).", "Magnetism: no moments survive from a start with parallel spins.", "Band gap (revPBE): 0.60 eV, indirect, from a point near k = (0.45, 0, 0) to Γ. The least direct gap is 0.84 eV, at Γ. Here k is in the reciprocal axes of the conventional cell."]}, "run_times": {"this_calculation": ["revPBE single point, 3 runs (12 atoms): from 2 s (250 k-points) to 6 s (54 k-points, spin-polarised) on 4 vCPUs, summing to 11 s.", "revPBE relaxation (12 atoms, 5×5×5 k-mesh, 5 steps): 13 s on 4 vCPUs (Intel Xeon).", "revPBE single point with band energies, 3 runs (12 atoms, 128 k-points): from 2 s (bands at 7 k-points) to 11 s (bands at 59 k-points) on 4 vCPUs, summing to 16 s.", "Together these used 2.7 vCPU-minutes."]}}